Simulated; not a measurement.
{"formula": "NdScSi", "space_group": "I4/mmm", "property": "magnetic moments under pressure", "method": {"name": "r²SCAN, from cells of slightly less and more volume with the shape and atoms relaxed, at 0 K", "program": "our DFT code", "known_error": "In our tests of r²SCAN on three strongly magnetic metals, the net moment's fall with pressure was within 12% of the measured one in two of them, but three times too small in YFe₂, and in 29 crystals whose d ln m/d ln V was 1 or more, another meta-GGA found no magnetic order in half, and typically differed by a factor of two in the rest; none of those tests used our PAW files with 4f in the core."}, "notes": ["The remaining notes are on the crystal's structure and ground state.", "Nd is calculated as trivalent, with its 4f electrons held in the core, so their moment and levels are left out. Its PAW file is pslibrary's, regenerated with an added f projector that was set by agreement with VASP.", "r²SCAN can give a metal moments that are too large, or that the real one lacks, and can choose the wrong order."], "structure": {"cell": {"a": 4.295, "c": 15.926}, "sites": [["Nd", "4e", 0, 0, 0.1775], ["Sc", "4c", 0, 0.5, 0], ["Si", "4e", 0, 0, 0.379]], "relaxed_in": "r²SCAN", "starting_structure": "a calculated one from the Materials Project"}, "values": {"log_moment_slope_with_log_volume": 0.17, "hydrostatic_bulk_modulus_GPa": 71.9}, "ground_state": {"method": "r²SCAN", "program": "our DFT code", "energy_above_hull_meV_per_atom": 0, "magnetic_order_without_4f_moments": "ferromagnetic"}, "notes_on_the_results": {"notes": ["With 2% less and more volume (steps of 0.02 in ln V), and the shape and atoms relaxed, in the same magnetic order, the pressure changes by +1.49 and −1.38 GPa, which is a bulk modulus of 71.9 GPa. Each 1% of volume changes a by 0.35% and c by 0.30%.", "The integral of the spin density's size, which is 0.38 μB per atom, changes by −0.43% when squeezed and by +0.24% when stretched, so d ln m/d ln V is 0.17. The net moment changes by +0.002 and −0.004 μB per formula unit."]}, "run_times": {"this_property": ["Our DFT code, r²SCAN relaxation in a fixed cell, 5 runs (6 atoms, 576 k-points, spin-polarised): from 12 s (1 step) to 21 s (3 steps) on 16 vCPUs (AMD EPYC), summing to 86 s."]}}